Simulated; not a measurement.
{"series": "Wet etching by HCl, with 3 further water molecules: MF₃–NH₂", "what_changes": "the element M", "about": "These values are gathered from the members' own records, and the series may have further members that aren't given here. A pair of members is compared in the methods that have both. The methods disagree on it if two put it in opposite orders, each by more than any stated margin, and it's otherwise too close to tell if one is within that margin. Signs are counted likewise. A percentage is null where the mean size is within the margin. Agreement between methods doesn't show that they're right.", "quantities": [{"quantity": "the free-energy barrier at 25 °C, in kJ/mol, as the largest rise from the separate reactants, their complex or an intermediate", "methods_and_checks": ["Each cluster is a free molecule, whose name gives the bond that breaks after a dash, or as atoms 1 and 2 of its SMILES, and one step's rate isn't a film's etch rate. The functionals' values are def2-TZVPD single points by PySCF 2.15.1, in SMD water unless another continuum is named, on B3LYP-D4's structures, which a learned potential proposed, and with B3LYP-D4's vibrations. Any CCSD(T) is Psi4 1.11's DLPNO, with MP2's correction to the basis limit and ωB97M-V's solvation. The separate reactants are the cluster alone, and the etchant with its waters, each at 1 mol/L but for water, which is pure. Every method's barrier is along the path whose top is the lowest found by ωB97M-V, though it may start from a minimum beside that path, and every method's highest free energy is on that same path, which needn't be the lowest by the other methods. These calculations missed their check against measurements. ωB97M-V's barriers are 13 kJ/mol (17%) off on average for molecules in water, and order 49 of 53 clearly different pairs rightly, but its differences are about as far off as the measured ones are large. Against films' etch rates it's 27 kJ/mol (30%) off for Si, Ge and their compounds, and 44 (54%) too low for metals' oxides. It orders only 24 of 35 clear pairs of films rightly, and wrongly makes nitride faster than silica in dilute HF, and Ge slower than Si in H₂O₂.", "The etchant's parts start together, and the cost of bringing them together from a dilute bath is left out.", {"for": ["TiF₃–NH₂", "ZrF₃–NH₂", "HfF₃–NH₂"], "about": "A metal starts with at most four neighbours here, fewer than it has in many solids, and so may react far more easily than its film. Its levels include its uptake of water, which is taken to be fast, so they aren't like for like with a nonmetal's. It can take up only the case's own few waters, which it shares with any second metal, so it may still have too few."}], "members": [{"member": "GeF₃–NH₂", "note": "Associative. Its zero leaves out the coming together of Cl⁻ and H₃O⁺ from a dilute bath, whose free energy is +22 kJ/mol by ωB97M-V at 1 mol/L, from three waters round each.", "ωB97M-V": 85.8, "PBE0-D3(BJ)": 84.1, "r²SCAN-D4": 81.6, "LC-ωPBE-D3(BJ)": 87.7, "CCSD(T)": 86.9, "ωB97M-V in C-PCM": 90.2}, {"member": "TiF₃–NH₂", "note": "Binding first. Its zero leaves out the coming together of Cl⁻ and H₃O⁺ from a dilute bath, whose free energy is +22 kJ/mol by ωB97M-V at 1 mol/L, from three waters round each.", "ωB97M-V": 64.5, "PBE0-D3(BJ)": 61.4, "r²SCAN-D4": 59.1, "LC-ωPBE-D3(BJ)": 65.4, "CCSD(T)": 66.4, "ωB97M-V in C-PCM": 66.0}, {"member": "ZrF₃–NH₂", "note": "Binding first. Its zero leaves out the coming together of Cl⁻ and H₃O⁺ from a dilute bath, whose free energy is +22 kJ/mol by ωB97M-V at 1 mol/L, from three waters round each.", "ωB97M-V": 45.7, "PBE0-D3(BJ)": 47.0, "r²SCAN-D4": 46.7, "LC-ωPBE-D3(BJ)": 44.7, "CCSD(T)": 43.5, "ωB97M-V in C-PCM": 38.0}, {"member": "HfF₃–NH₂", "note": "Binding first. Its zero leaves out the coming together of Cl⁻ and H₃O⁺ from a dilute bath, whose free energy is +22 kJ/mol by ωB97M-V at 1 mol/L, from three waters round each.", "ωB97M-V": 41.2, "PBE0-D3(BJ)": 50.3, "r²SCAN-D4": 44.9, "LC-ωPBE-D3(BJ)": 47.6, "CCSD(T)": 44.9, "ωB97M-V in C-PCM": 39.1}], "agreement": {"margin": 4.0, "all methods": {"on_each_member's_sign": {"agree": 4, "disagree": 0}, "on_each_pair's_order": {"agree": 5, "disagree": 0, "too_close_to_tell": 1}}, "PBE0-D3(BJ) against ωB97M-V": {"on_each_member's_sign": {"agree": 4, "disagree": 0}, "on_each_pair's_order": {"agree": 5, "disagree": 0, "too_close_to_tell": 1}, "mean_difference": 1.4, "mean_absolute_difference_as_percent_of_the_mean_size": 6.4, "mean_absolute_difference_in_changes_between_members_as_percent_of_their_mean_size": 26.0}, "r²SCAN-D4 against ωB97M-V": {"on_each_member's_sign": {"agree": 4, "disagree": 0}, "on_each_pair's_order": {"agree": 5, "disagree": 0, "too_close_to_tell": 1}, "mean_difference": -1.23, "mean_absolute_difference_as_percent_of_the_mean_size": 6.0, "mean_absolute_difference_in_changes_between_members_as_percent_of_their_mean_size": 21.3}, "LC-ωPBE-D3(BJ) against ωB97M-V": {"on_each_member's_sign": {"agree": 4, "disagree": 0}, "on_each_pair's_order": {"agree": 5, "disagree": 0, "too_close_to_tell": 1}, "mean_difference": 2.05, "mean_absolute_difference_as_percent_of_the_mean_size": 4.3, "mean_absolute_difference_in_changes_between_members_as_percent_of_their_mean_size": 15.2}, "CCSD(T) against ωB97M-V": {"on_each_member's_sign": {"agree": 4, "disagree": 0}, "on_each_pair's_order": {"agree": 5, "disagree": 0, "too_close_to_tell": 1}, "mean_difference": 1.13, "mean_absolute_difference_as_percent_of_the_mean_size": 3.8, "mean_absolute_difference_in_changes_between_members_as_percent_of_their_mean_size": 12.1}, "ωB97M-V in C-PCM against ωB97M-V": {"on_each_member's_sign": {"agree": 4, "disagree": 0}, "on_each_pair's_order": {"agree": 5, "disagree": 0, "too_close_to_tell": 1}, "mean_difference": -0.975, "mean_absolute_difference_as_percent_of_the_mean_size": 6.6, "mean_absolute_difference_in_changes_between_members_as_percent_of_their_mean_size": 26.1}}}, {"quantity": "the path's highest free energy above the separate reactants at 25 °C, in kJ/mol", "methods_and_checks": ["Each cluster is a free molecule, whose name gives the bond that breaks after a dash, or as atoms 1 and 2 of its SMILES, and one step's rate isn't a film's etch rate. The functionals' values are def2-TZVPD single points by PySCF 2.15.1, in SMD water unless another continuum is named, on B3LYP-D4's structures, which a learned potential proposed, and with B3LYP-D4's vibrations. Any CCSD(T) is Psi4 1.11's DLPNO, with MP2's correction to the basis limit and ωB97M-V's solvation. The separate reactants are the cluster alone, and the etchant with its waters, each at 1 mol/L but for water, which is pure. Every method's barrier is along the path whose top is the lowest found by ωB97M-V, though it may start from a minimum beside that path, and every method's highest free energy is on that same path, which needn't be the lowest by the other methods. These calculations missed their check against measurements. ωB97M-V's barriers are 13 kJ/mol (17%) off on average for molecules in water, and order 49 of 53 clearly different pairs rightly, but its differences are about as far off as the measured ones are large. Against films' etch rates it's 27 kJ/mol (30%) off for Si, Ge and their compounds, and 44 (54%) too low for metals' oxides. It orders only 24 of 35 clear pairs of films rightly, and wrongly makes nitride faster than silica in dilute HF, and Ge slower than Si in H₂O₂.", "The etchant's parts start together, and the cost of bringing them together from a dilute bath is left out.", {"for": ["TiF₃–NH₂", "ZrF₃–NH₂", "HfF₃–NH₂"], "about": "A metal starts with at most four neighbours here, fewer than it has in many solids, and so may react far more easily than its film. Its levels include its uptake of water, which is taken to be fast, so they aren't like for like with a nonmetal's. It can take up only the case's own few waters, which it shares with any second metal, so it may still have too few."}], "members": [{"member": "GeF₃–NH₂", "ωB97M-V": 31.1, "PBE0-D3(BJ)": 28.3, "r²SCAN-D4": 29.7, "LC-ωPBE-D3(BJ)": 32.7, "CCSD(T)": 31.2, "ωB97M-V in C-PCM": 34.3}, {"member": "TiF₃–NH₂", "ωB97M-V": -47.7, "PBE0-D3(BJ)": -38.7, "r²SCAN-D4": -53.4, "LC-ωPBE-D3(BJ)": -42.1, "CCSD(T)": -56.6, "ωB97M-V in C-PCM": -55.4}, {"member": "ZrF₃–NH₂", "ωB97M-V": -126.9, "PBE0-D3(BJ)": -101.7, "r²SCAN-D4": -116.3, "LC-ωPBE-D3(BJ)": -120.9, "CCSD(T)": -133.5, "ωB97M-V in C-PCM": -160.9}, {"member": "HfF₃–NH₂", "ωB97M-V": -139.9, "PBE0-D3(BJ)": -112.9, "r²SCAN-D4": -127.1, "LC-ωPBE-D3(BJ)": -133.2, "CCSD(T)": -140.5, "ωB97M-V in C-PCM": -176.5}], "agreement": {"margin": 4.0, "all methods": {"on_each_member's_sign": {"agree": 4, "disagree": 0}, "on_each_pair's_order": {"agree": 6, "disagree": 0}}, "PBE0-D3(BJ) against ωB97M-V": {"on_each_member's_sign": {"agree": 4, "disagree": 0}, "on_each_pair's_order": {"agree": 6, "disagree": 0}, "mean_difference": 14.6, "mean_absolute_difference_as_percent_of_the_mean_size": 18.5, "mean_absolute_difference_in_changes_between_members_as_percent_of_their_mean_size": 17.8}, "r²SCAN-D4 against ωB97M-V": {"on_each_member's_sign": {"agree": 4, "disagree": 0}, "on_each_pair's_order": {"agree": 6, "disagree": 0}, "mean_difference": 4.08, "mean_absolute_difference_as_percent_of_the_mean_size": 8.8, "mean_absolute_difference_in_changes_between_members_as_percent_of_their_mean_size": 11.4}, "LC-ωPBE-D3(BJ) against ωB97M-V": {"on_each_member's_sign": {"agree": 4, "disagree": 0}, "on_each_pair's_order": {"agree": 6, "disagree": 0}, "mean_difference": 4.98, "mean_absolute_difference_as_percent_of_the_mean_size": 5.8, "mean_absolute_difference_in_changes_between_members_as_percent_of_their_mean_size": 2.7}, "CCSD(T) against ωB97M-V": {"on_each_member's_sign": {"agree": 4, "disagree": 0}, "on_each_pair's_order": {"agree": 6, "disagree": 0}, "mean_difference": -4.0, "mean_absolute_difference_as_percent_of_the_mean_size": 4.7, "mean_absolute_difference_in_changes_between_members_as_percent_of_their_mean_size": 5.6}, "ωB97M-V in C-PCM against ωB97M-V": {"on_each_member's_sign": {"agree": 4, "disagree": 0}, "on_each_pair's_order": {"agree": 6, "disagree": 0}, "mean_difference": -18.8, "mean_absolute_difference_as_percent_of_the_mean_size": 23.6, "mean_absolute_difference_in_changes_between_members_as_percent_of_their_mean_size": 24.6}}}, {"quantity": "the free energy of the whole reaction with the neutral reagent, between separate molecules with no explicit water at 25 °C, in kJ/mol", "methods_and_checks": ["Each cluster is a free molecule, whose name gives the bond that breaks after a dash, or as atoms 1 and 2 of its SMILES, and one step's rate isn't a film's etch rate. The functionals' values are def2-TZVPD single points by PySCF 2.15.1, in SMD water unless another continuum is named, on B3LYP-D4's structures, which a learned potential proposed, and with B3LYP-D4's vibrations. Any CCSD(T) is Psi4 1.11's DLPNO, with MP2's correction to the basis limit and ωB97M-V's solvation. The separate reactants are the cluster alone, and the etchant with its waters, each at 1 mol/L but for water, which is pure.", "Against eight measured equilibria, ωB97M-V's net reactions are 28 kJ/mol (109%) too favourable for the four in which HF replaces a borate's OH, and 6 (47%) off on average for the rest."], "members": [{"member": "GeF₃–NH₂", "ωB97M-V": -12.4, "PBE0-D3(BJ)": -14.4, "r²SCAN-D4": -16.0, "LC-ωPBE-D3(BJ)": -8.9, "CCSD(T)": -9.7, "ωB97M-V in C-PCM": -15.1}, {"member": "TiF₃–NH₂", "ωB97M-V": -50.6, "PBE0-D3(BJ)": -54.8, "r²SCAN-D4": -60.9, "LC-ωPBE-D3(BJ)": -49.2, "CCSD(T)": -53.2, "ωB97M-V in C-PCM": -48.8}, {"member": "ZrF₃–NH₂", "ωB97M-V": -85.5, "PBE0-D3(BJ)": -87.0, "r²SCAN-D4": -90.4, "LC-ωPBE-D3(BJ)": -84.7, "CCSD(T)": -89.5, "ωB97M-V in C-PCM": -81.5}, {"member": "HfF₃–NH₂", "ωB97M-V": -85.4, "PBE0-D3(BJ)": -86.6, "r²SCAN-D4": -89.7, "LC-ωPBE-D3(BJ)": -84.2, "CCSD(T)": -86.8, "ωB97M-V in C-PCM": -82.4}], "agreement": {"margin": 4.0, "all methods": {"on_each_member's_sign": {"agree": 4, "disagree": 0}, "on_each_pair's_order": {"agree": 5, "disagree": 0, "too_close_to_tell": 1}}, "PBE0-D3(BJ) against ωB97M-V": {"on_each_member's_sign": {"agree": 4, "disagree": 0}, "on_each_pair's_order": {"agree": 5, "disagree": 0, "too_close_to_tell": 1}, "mean_difference": -2.22, "mean_absolute_difference_as_percent_of_the_mean_size": 3.8, "mean_absolute_difference_in_changes_between_members_as_percent_of_their_mean_size": 3.7}, "r²SCAN-D4 against ωB97M-V": {"on_each_member's_sign": {"agree": 4, "disagree": 0}, "on_each_pair's_order": {"agree": 5, "disagree": 0, "too_close_to_tell": 1}, "mean_difference": -5.78, "mean_absolute_difference_as_percent_of_the_mean_size": 9.9, "mean_absolute_difference_in_changes_between_members_as_percent_of_their_mean_size": 8.1}, "LC-ωPBE-D3(BJ) against ωB97M-V": {"on_each_member's_sign": {"agree": 4, "disagree": 0}, "on_each_pair's_order": {"agree": 5, "disagree": 0, "too_close_to_tell": 1}, "mean_difference": 1.72, "mean_absolute_difference_as_percent_of_the_mean_size": 2.9, "mean_absolute_difference_in_changes_between_members_as_percent_of_their_mean_size": 3.3}, "CCSD(T) against ωB97M-V": {"on_each_member's_sign": {"agree": 4, "disagree": 0}, "on_each_pair's_order": {"agree": 5, "disagree": 0, "too_close_to_tell": 1}, "mean_difference": -1.32, "mean_absolute_difference_as_percent_of_the_mean_size": 4.6, "mean_absolute_difference_in_changes_between_members_as_percent_of_their_mean_size": 8.4}, "ωB97M-V in C-PCM against ωB97M-V": {"on_each_member's_sign": {"agree": 4, "disagree": 0}, "on_each_pair's_order": {"agree": 5, "disagree": 0, "too_close_to_tell": 1}, "mean_difference": 1.53, "mean_absolute_difference_as_percent_of_the_mean_size": 4.9, "mean_absolute_difference_in_changes_between_members_as_percent_of_their_mean_size": 8.4}}}]}